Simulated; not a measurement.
{"material": "amorphous Si₅₁Al₄₉ oxynitride with 51% N", "family": "silicate glasses and oxynitrides", "design": {"base": "Al", "second": "Si", "second_percent": 51, "third": null, "third_percent": 0, "fourth": null, "fourth_percent": 0, "nitrogen": 51}, "nominal_atomic_percent": {"Al": 20.43, "N": 29.74, "O": 28.57, "Si": 21.26}, "method": "One cell of this glass, which learned potentials quenched from the melt and DFT then relaxed. One cell's values scatter about the glass's. Springs kept the hot anions from pairing. So fast a quench leaves more disorder than a real glass has, and the composition may really crystallise or unmix. VASP then calculated the cells in r²SCAN+rVV10 at one k-point, without spin. A cell counts as relaxed if no force is over 0.15 eV/Å. A learned potential proposes how the ions follow a strain or a field, and directions in which it slides are pinned. That can leave one cell's modulus a fifth too high. The moduli are Voigt's averages, an upper bound. Neighbours are counted within 1.32 times the cation's usual distance to its three nearest anions, and their means are over the cations. The mean bond length averages each kind of bond's median. The formation energy is from the elements' crystals and molecules, whose runs had their own cutoff and k-meshes, with no correction. The electrons' responses are plain r²SCAN's. The spectrum is of independent electrons on a finer mesh, with the empty bands raised by HSE06's shift. Tauc's line is fitted where α is 30,000 to 200,000 per cm, and no gap is given where it ends well below the cells' lowest transitions. The index is at 633 nm, from ε∞ in a finite field, with that spectrum's dispersion.", "check_against_measurements": {"summary": "Against measurements on dense films and bulk glasses of oxides and oxynitrides, this method's mean error, and its root-mean-square error in a change, were: density 1% low and 5% (45 cases); Young's modulus 18% low and 21% (29 cases); index 1% high and 3% (34 cases); dielectric constant κ 3% low and 37% (76 cases); Tauc gap 13% low and 23% (31 cases, and 1 with no value). Over amorphous materials of all sorts, they were 1% high and 2% for 50 bond lengths, and 1% high and 13% for 53 coordination numbers. No formation energy or thermal conductivity was compared.", "properties": {"density": {"bar": "met", "least_change_taken_as_resolved": "12%"}, "Young's modulus": {"bar": "missed, with an error in a change of 21% (23% among films), against a bar of 11% and 64% for predicting no change", "least_change_taken_as_resolved": "26%"}, "refractive index": {"bar": "missed, with an error in a change of 4.1% among films, against a bar of 3.5% and 19% for predicting no change", "least_change_taken_as_resolved": "7%"}, "dielectric constant κ": {"bar": "missed, with an error in a change of 37% (45% among films), against a bar of 15% and 90% for predicting no change", "least_change_taken_as_resolved": "45%"}, "Tauc gap": {"bar": "missed, with an error in a change of 23%, against a bar of 9% and 39% for predicting no change", "least_change_taken_as_resolved": "26%"}, "mean bond length": {"bar": "missed, with an error in a change of 2.7% among films, against a bar of 2% and 22% for predicting no change", "least_change_taken_as_resolved": "4%"}, "mean coordination number": {"bar": "missed, with an error in a change of 13% (15% among films), against a bar of 10% and 69% for predicting no change", "least_change_taken_as_resolved": "17%"}}}, "atoms_in_the_cell": {"Al": 20, "N": 30, "O": 29, "Si": 22}, "density_g_per_cm3": 2.958, "youngs_modulus_gpa": 170.241, "mean_coordination": 4.119, "mean_bond_length_angstrom": 1.769, "formation_energy_ev_per_atom": -2.065, "static_dielectric_constant": 8.017, "refractive_index": 1.833, "tauc_gap_ev": 5.21, "bulk_modulus_gpa": 116.574, "shear_modulus_gpa": 67.739, "electronic_dielectric_constant": 3.286, "hse06_gap_between_levels_at_gamma_ev": 4.538, "failures": [], "structure_from_the_learned_potential": {"cubic_cell_side_angstrom": 10.532, "positions_angstrom": {"Al": [[6.443, 0.451, 6.489], [6.455, 6.123, 1.12], [6.338, 2.92, 7.32], [0.854, 5.797, 4.473], [9.837, 7.75, 5.151], [9.718, 2.062, 2.75], [1.588, 2.372, 0.678], [1.083, 4.365, 7.285], [6.123, 2.723, 10.461], [2.701, 8.66, 7.524], [9.836, 9.169, 8.158], [2.336, 8.762, 4.514], [7.579, 8.522, 2.954], [4.914, 1.984, 4.277], [3.996, 7.485, 10.375], [9.174, 7.169, 0.957], [10.429, 9.511, 2.61], [4.426, 4.743, 8.624], [3.265, 2.362, 8.765], [8.676, 4.531, 5.257]], "N": [[4.044, 5.689, 10.099], [6.647, 7.247, 7.571], [5.296, 3.13, 8.814], [9.226, 7.684, 9.315], [1.797, 4.225, 0.631], [9.709, 5.448, 0.341], [9.751, 0.471, 1.848], [3.981, 8.346, 8.749], [4.78, 5.277, 6.925], [2.533, 4.201, 8.461], [0.582, 2.177, 3.948], [5.731, 3.548, 3.588], [0.074, 7.971, 1.618], [7.353, 9.654, 1.532], [9.751, 0.333, 8.955], [5.381, 7.844, 1.07], [9.33, 8.86, 6.48], [7.495, 1.378, 10.509], [6.627, 8.93, 9.439], [9.992, 3.428, 6.354], [9.132, 8.935, 3.893], [3.175, 1.499, 4.689], [7.187, 4.043, 1.101], [7.553, 4.45, 6.89], [10.033, 3.168, 1.319], [1.822, 1.557, 9.595], [8.777, 3.201, 9.189], [1.331, 6.718, 9.777], [2.541, 1.393, 1.931], [10.203, 5.295, 8.029]], "O": [[1.224, 1.471, 6.54], [4.762, 10.382, 0.57], [2.796, 7.834, 1.043], [9.67, 5.976, 5.097], [5.783, 1.994, 5.885], [7.775, 1.794, 2.602], [3.612, 1.313, 7.432], [7.223, 10.283, 5.165], [3.893, 5.472, 4.515], [7.427, 1.437, 7.726], [1.157, 9.446, 8.139], [2.96, 7.309, 6.366], [7.165, 6.212, 10.035], [0.638, 5.213, 2.906], [9.401, 0.895, 5.426], [5.313, 6.017, 2.602], [1.021, 7.554, 4.661], [7.841, 6.94, 2.042], [1.407, 10.07, 3.612], [4.629, 2.414, 0.735], [3.547, 8.1, 3.504], [5.1, 0.916, 2.912], [8.438, 3.832, 3.696], [6.065, 8.258, 3.708], [1.874, 5.065, 5.837], [2.669, 9.754, 6.033], [5.418, 9.771, 7.051], [1.211, 9.623, 0.022], [6.54, 5.795, 4.991]], "Si": [[6.044, 9.341, 0.505], [10.278, 6.277, 9.366], [6.38, 5.839, 6.66], [0.038, 1.984, 5.557], [2.409, 5.24, 9.974], [8.765, 9.935, 5.284], [1.333, 8.064, 0.502], [3.422, 5.813, 6.029], [7.494, 7.475, 9.074], [9.069, 4.068, 7.751], [1.961, 1.206, 3.501], [2.731, 0.895, 6.184], [8.456, 1.43, 9.106], [5.516, 8.616, 8.134], [4.899, 7.74, 2.755], [0.928, 0.157, 9.362], [8.13, 0.587, 1.377], [5.378, 5.129, 3.977], [8.803, 3.892, 0.293], [7.182, 3.336, 2.731], [0.399, 4.646, 1.44], [4.23, 1.081, 1.567]]}}, "structure_relaxed_by_dft": {"cubic_cell_side_angstrom": 10.466, "positions_angstrom": {"Al": [[6.442, 0.477, 6.356], [6.276, 6.104, 1.049], [6.334, 2.913, 7.232], [0.787, 5.689, 4.551], [9.692, 7.619, 5.132], [9.621, 2.046, 2.73], [1.401, 2.349, 0.694], [1.318, 3.997, 7.349], [6.063, 2.701, 10.344], [2.675, 8.711, 7.49], [9.754, 9.057, 8.089], [2.296, 8.671, 4.619], [7.558, 8.429, 2.929], [4.854, 2.014, 4.176], [3.964, 7.484, 10.306], [9.042, 7.049, 0.877], [10.372, 9.409, 2.575], [4.461, 4.745, 8.6], [3.412, 2.301, 9.02], [8.457, 4.486, 5.178]], "N": [[4.155, 5.665, 10.144], [6.602, 7.205, 7.51], [5.397, 3.202, 8.722], [9.229, 7.534, 9.186], [1.825, 4.187, 0.741], [9.659, 5.358, 0.307], [9.705, 0.459, 1.819], [3.979, 8.331, 8.665], [4.683, 5.353, 6.895], [2.67, 4.111, 8.586], [0.534, 2.125, 3.936], [5.637, 3.566, 3.491], [0.01, 7.86, 1.573], [7.308, 9.576, 1.524], [9.626, 0.259, 8.936], [5.338, 7.849, 1.063], [9.104, 8.659, 6.479], [7.385, 1.332, 10.435], [6.623, 8.899, 9.337], [9.58, 3.275, 6.167], [9.097, 8.866, 3.883], [3.154, 1.507, 4.66], [7.093, 3.973, 1.023], [7.454, 4.476, 6.87], [9.993, 3.112, 1.28], [1.721, 1.56, 9.545], [8.715, 3.119, 9.096], [1.395, 6.614, 9.733], [2.442, 1.367, 1.906], [10.306, 5.033, 7.977]], "O": [[1.406, 2.143, 6.575], [4.689, 10.284, 0.508], [2.776, 7.754, 1.082], [9.531, 5.874, 5.107], [5.707, 2.016, 5.801], [7.72, 1.782, 2.566], [3.642, 1.332, 7.544], [7.483, 0.157, 5.062], [3.798, 5.475, 4.479], [7.355, 1.391, 7.647], [1.108, 9.379, 8.103], [2.935, 7.434, 6.206], [7.171, 6.218, 9.996], [0.577, 5.135, 2.965], [9.957, 0.535, 5.748], [5.215, 6.045, 2.579], [0.956, 7.457, 4.68], [7.74, 6.845, 2.019], [1.398, 9.958, 3.605], [4.347, 2.264, 0.306], [3.524, 8.158, 3.53], [5.047, 1.092, 2.701], [8.347, 3.854, 3.571], [6.039, 8.269, 3.713], [1.86, 5.037, 5.928], [2.533, 9.879, 6.075], [5.464, 9.651, 6.837], [1.242, 9.524, 0.042], [6.468, 5.743, 4.937]], "Si": [[6.024, 9.305, 0.466], [10.303, 6.126, 9.251], [6.303, 5.815, 6.614], [0.052, 2.027, 5.553], [2.498, 5.166, 10.025], [8.863, 9.867, 5.306], [1.311, 7.956, 0.516], [3.355, 5.869, 5.992], [7.49, 7.431, 8.971], [9.016, 3.984, 7.64], [1.914, 1.14, 3.494], [2.773, 1.078, 6.243], [8.351, 1.375, 9.033], [5.515, 8.575, 8.021], [4.851, 7.774, 2.751], [0.861, 0.141, 9.353], [8.08, 0.563, 1.356], [5.278, 5.133, 3.923], [8.747, 3.818, 0.244], [7.095, 3.321, 2.654], [0.395, 4.625, 1.474], [4.063, 1.05, 1.426]]}}, "run_times": ["melt and quench on the learned potential PET-MAD-S 1.6 (with VASP's single points, to correct its pressure), 6 runs (96 to 103 atoms): 2,871 to 7,019 s each on 4 vCPUs (AMD EPYC, Intel Xeon).", "r²SCAN+rVV10 relaxation in VASP, 6 runs (96 to 103 atoms): 281 to 819 s each on 16 vCPUs (AMD EPYC, Intel Xeon).", "r²SCAN response to a field in VASP, 4 runs (96 to 103 atoms): 570 to 1,019 s each on 16 vCPUs (AMD EPYC, Intel Xeon).", "r²SCAN+rVV10 force constants in VASP, 4 runs (96 to 103 atoms): 394 to 610 s each on 16 vCPUs (AMD EPYC).", "r²SCAN+rVV10 elastic constants in VASP, 6 runs (96 to 103 atoms): 506 to 868 s each on 16 vCPUs (AMD EPYC, Intel Xeon).", "HSE06 levels in VASP, 4 runs (96 to 103 atoms): 110 to 136 s each on 16 vCPUs (AMD EPYC).", "r²SCAN optical spectrum in VASP, 4 runs (96 to 103 atoms): 347 to 608 s each on 16 vCPUs (AMD EPYC)."]}